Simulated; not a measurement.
{"formula": "C28H34CuN4O6", "space_group": "P-1", "property": "effective masses", "method": {"name": "r²SCAN+rVV10 without spin–orbit coupling or phonons, as the bare bands' conductivity masses, averaged over each edge's carriers at 300 K", "program": "The DFT code and BoltzTraP2 26.3.1", "known_error": "We have no test on magnets or on bands as narrow as its electrons' and holes', whose masses depend strongly on the functional, and whose real carriers often hop as small polarons."}, "notes": ["A carrier's mass is the harmonic mean over directions.", "The distance to the next band is the least at one k-point, among the states within 0.1 eV of the edge.", "A density-of-states mass is that of one band with both spins which would hold as many carriers.", "The moments are held in their order, which a real crystal may have lost at 300 K. Another order, even of nearly the same energy, can halve or double a heavy mass.", "Values are capped at 50 mₑ. A heavier mass is only rough, and the interpolation's noise can make it far too light.", "Coordinates of k are in the reciprocal axes of the conventional cell.", "The remaining notes are on the crystal's structure and ground state.", "r²SCAN binds monovalent Cu in oxides too weakly against divalent Cu and the metal, by about 0.1 eV for each Cu atom in our test against measurement. So it makes Cu₂O unstable against CuO and Cu, though the real one is stable.", "Without a U, the gap in r²SCAN+rVV10 of a compound with moments on an open d shell can be several times too narrow.", "r²SCAN+rVV10 can choose the wrong magnetic order, or give one to a crystal that really has none."], "caution": "Some of these results are doubtful; see the notes after them.", "structure": {"cell": {"a": 7.521, "b": 9.254, "c": 11.025, "alpha": 75.28, "beta": 75.46, "gamma": 65.44}, "sites": [["N", "2i", 0.0318, 0.1685, 0.0618], ["N", "2i", 0.186, 0.2147, 0.0067], ["H", "2i", -0.0638, 0.4659, 0.7737], ["H", "2i", 0.2584, 0.2369, 0.3668], ["H", "2i", 0.2456, 0.1146, 0.5954], ["H", "2i", 0.1845, 0.4343, 0.7639], ["H", "2i", 0.3044, 0.4995, 0.0669], ["H", "2i", 0.2788, 0.1759, 0.9254], ["H", "2i", 0.2155, 0.8406, 0.6685], ["H", "2i", 0.3201, 0.8115, 0.8035], ["H", "2i", 0.3684, 0.5879, 0.3317], ["H", "2i", 0.3542, 0.4606, 0.5596], ["H", "2i", 0.4878, 0.3081, 0.0407], ["H", "2i", 0.3907, 0.8963, 0.3825], ["H", "2i", 0.361, 0.4387, 0.918], ["H", "2i", 0.3534, 0.6438, 0.7376], ["H", "2i", 0.2899, 0.0291, 0.2475], ["H", "2i", 0.4262, 0.7953, 0.185], ["H", "2i", 0.4756, -0.0085, 0.7275], ["Cu", "1a", 0, 0, 0], ["C", "2i", -0.0266, 0.6455, 0.8389], ["C", "2i", 0.1204, 0.2743, 0.4329], ["C", "2i", 0.1139, 0.2053, 0.5603], ["C", "2i", 0.0729, 0.8166, 0.2166], ["C", "2i", 0.063, 0.7459, 0.3542], ["C", "2i", 0.0668, 0.7475, 0.8432], ["C", "2i", 0.0479, 0.6053, 0.6119], ["C", "2i", 0.0392, 0.5283, 0.7501], ["C", "2i", 0.1882, 0.3267, 0.0634], ["C", "2i", 0.2318, 0.6264, 0.3986], ["C", "2i", 0.2238, 0.5564, 0.5259], ["C", "2i", 0.2491, 0.762, 0.7591], ["C", "2i", 0.3431, 0.3969, 0.0206], ["C", "2i", 0.4274, 0.9442, 0.2816], ["O", "2i", 0.0894, 0.0903, 0.8233], ["O", "2i", 0.2371, 0.7841, 0.1435], ["O", "2i", 0.4711, 0.1815, 0.7914]], "relaxed_in": "r²SCAN+rVV10", "starting_structure": "a measured one from the Crystallography Open Database"}, "values": {"electron_mass_mₑ": "over 50", "electron_masses_by_direction_mₑ": {"along c": "over 50", "at 21° from [110]": "over 50", "at 17° from the normal to the bc plane": "over 50"}, "electron_density_of_states_mass_mₑ": 13, "effective_density_of_conduction_states_at_300_K_per_cm3": 1.1e+21, "conduction_bottom_at": "zone-boundary point k = (0.5, 0.5, 0)", "distance_to_the_next_conduction_band_of_its_spin_eV": 1.37, "distance_to_the_conduction_bottom_of_the_other_spin_eV": 1.36, "hole_mass_mₑ": "over 50", "hole_masses_by_direction_mₑ": {"at 14° from c": 42, "at 28° from [11−1]": "over 50", "at 4° from the normal to the bc plane": "over 50"}, "hole_density_of_states_mass_mₑ": 11, "effective_density_of_valence_states_at_300_K_per_cm3": 8.8e+20, "valence_top_at": "zone-boundary point k = (0.5, 0, 0.5)", "distance_to_the_next_valence_band_of_its_spin_eV": 0.36, "distance_to_the_valence_top_of_the_other_spin_eV": 0.29}, "ground_state": {"method": "r²SCAN+rVV10", "program": "dft", "energy_above_hull_meV_per_atom": 166, "magnetic_order": "ferromagnetic", "kind_of_order_is_decided_in_this_method": false}, "notes_on_the_results": {"notes": ["Electrons, whose edge lies at the zone-boundary point k = (0.5, 0.5, 0): 110 mₑ along c, 710 at 21° from [110] and 6000 at 17° from the normal to the bc plane, with a harmonic mean of 290. Their density-of-states mass, that of one band with both spins which would hold as many carriers as all their valleys do, is 12.5 mₑ. At the edge's own wavevector, the next band of its spin lies 1.41 eV higher. Among the states within 0.1 eV of the edge, that vertical distance falls to about 1.37 eV. The other spin's edge lies about 1.36 eV higher.", "Holes, whose edge lies at the zone-boundary point k = (0.5, 0, 0.5): 42.1 mₑ at 14° from c, 130 at 28° from [11−1] and 2800 at 4° from the normal to the bc plane, with a harmonic mean of 95. Their density-of-states mass, that of one band with both spins which would hold as many carriers as all their valleys do, is 10.8 mₑ. At the edge's own wavevector, the next band of its spin lies 0.52 eV lower. Among the states within 0.1 eV of the edge, that vertical distance falls to about 0.36 eV. The other spin's edge lies about 0.29 eV lower.", "HSE06 puts the valence top at zone-boundary point k = (0.5, 0.5, 0.5), so the holes' masses may differ from these.", "The gap of these bands, 1.94 eV, is well under HSE06's, 3.89, but HSE06 can overstate the gaps of such compounds, so either may be the nearer.", "The remaining notes are on the crystal's structure and ground state.", "The crystal's relaxation moved far from the starting structure.", "Its volume ends 6% smaller and its cell's a ends 6% shorter than in the measured structure from which it began. The calculation leaves out thermal and zero-point expansion.", "The magnetic order is undecided, since the lowest states are too close to rank with confidence. The spins lie 7.5 Å or more apart and hardly couple, so they would be paramagnetic at all but the lowest temperatures."]}, "run_times": {"this_property": ["r²SCAN+rVV10 single point with band energies, 4 runs (73 atoms, 72 k-points, spin-polarised): from 87 s (bands at 46 k-points) to 2.8 min (bands at 320 k-points) on 16 vCPUs (AMD EPYC), summing to 8.3 min.", "BoltzTraP2, band interpolation and Boltzmann transport (73 atoms, 5 bands, 46 irreducible k-points): 4 s on 4 vCPUs (AMD EPYC).", "Together these used 2.2 vCPU-hours."]}}